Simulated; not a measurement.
{"material": "amorphous Ge₄₈Sb₉Se₃₁S₁₂", "family": "selector and phase-change alloys", "design": {"base": "Ge", "second": "Se", "second_percent": 31, "third": "S", "third_percent": 12, "fourth": "Sb", "fourth_percent": 9}, "nominal_atomic_percent": {"Ge": 48.0, "S": 12.0, "Sb": 9.0, "Se": 31.0}, "method": "One cell of this glass, which learned potentials quenched from the melt and DFT then relaxed. One cell's values scatter about the glass's. The melts were cooled under a load, which was chosen to bring six trial glasses near their measured densities. So fast a quench leaves more disorder than a real glass has, and the composition may really crystallise or unmix. VASP then calculated the cells in r²SCAN+rVV10 at one k-point, without spin. A cell counts as relaxed if no force is over 0.15 eV/Å. A learned potential proposes how the ions follow a strain or a field, and directions in which it slides are pinned. That can leave one cell's modulus a fifth too high. The moduli are Voigt's averages, an upper bound. Neighbours are counted within 0.4 Å of the sum of their covalent radii but not across four-membered rings, and their means are over the atoms. The mean bond length averages each kind of bond's median. The formation energy is from the elements' crystals and molecules, whose runs had their own cutoff and k-meshes, with no correction. The electrons' responses are plain r²SCAN's. The spectrum is of independent electrons on a finer mesh, with the empty bands raised by HSE06's shift. Tauc's line is fitted where α is 100,000 to 400,000 per cm. The index is at 1550 nm, from that spectrum alone. The index leaves out the defects' absorption, below the Tauc gap or under 0.25 eV in r²SCAN. A nearly gapless cell's index can be a fifth from the others'.", "check_against_measurements": {"summary": "Against measurements on chalcogenide films and glasses, this method's mean error, and its root-mean-square error in a change, were: density 3% low and 4% (32 cases, and 1 with no value); Young's modulus 14% low and 20% (32 cases); index 7% high and 11% (18 cases); dielectric constant κ 4% high and 24% (8 cases, and 2 with no value); Tauc gap 22% low and 29% (27 cases). Over amorphous materials of all sorts, they were 1% high and 2% for 50 bond lengths, and 1% high and 13% for 53 coordination numbers. Between like materials the Tauc gap did no better than predicting no change. There were too few cases to judge dielectric constant κ. No formation energy or thermal conductivity was compared.", "properties": {"density": {"bar": "met", "least_change_taken_as_resolved": "10%"}, "Young's modulus": {"bar": "missed, with an error in a change of 20%, against a bar of 13% and 44% for predicting no change", "least_change_taken_as_resolved": "22%"}, "refractive index": {"bar": "missed, with an error in a change of 11%, against a bar of 3.5% and 22% for predicting no change", "least_change_taken_as_resolved": "13%"}, "mean bond length": {"bar": "missed, with an error in a change of 2.7% among films, against a bar of 2% and 22% for predicting no change", "least_change_taken_as_resolved": "4%"}, "mean coordination number": {"bar": "missed, with an error in a change of 13% (15% among films), against a bar of 10% and 69% for predicting no change", "least_change_taken_as_resolved": "17%"}}, "failed": {"Tauc gap, between like materials": "an error in a change of 29%, against a bar of 9% and 24% for predicting no change"}}, "atoms_in_the_cell": {"Ge": 47, "S": 12, "Sb": 8, "Se": 30}, "density_g_per_cm3": 4.657, "youngs_modulus_gpa": 33.355, "mean_coordination": 3.113, "mean_bond_length_angstrom": 2.467, "formation_energy_ev_per_atom": -0.099, "refractive_index": 3.775, "tauc_gap_ev": 0.947, "bulk_modulus_gpa": 26.318, "shear_modulus_gpa": 12.941, "hse06_gap_between_levels_at_gamma_ev": 0.666, "failures": ["It gave no response to a field. Its ε∞ was very uneven or far too large, as a level in the gap can make it, and is left out."], "structure_from_the_learned_potential": {"cubic_cell_side_angstrom": 13.741, "positions_angstrom": {"Ge": [[1.801, 1.537, 1.827], [4.149, 1.151, 8.407], [7.161, 12.648, 9.583], [0.809, 3.851, 4.9], [1.515, 10.846, 11.757], [0.463, 8.616, 4.24], [0.178, 10.84, 0.138], [5.025, 3.07, 1.354], [3.329, 12.465, 8.571], [5.058, 8.782, 12.251], [7.407, 5.621, 13.048], [8.363, 12.227, 1.688], [4.187, 10.912, 4.795], [10.509, 12.742, 10.347], [2.385, 7.917, 1.322], [13.141, 0.253, 4.29], [3.87, 8.114, 10.232], [1.382, 12.408, 3.879], [4.819, 5.922, 9.626], [8.202, 12.112, 5.49], [11.487, 3.236, 10.433], [4.347, 9.825, 8.454], [6.966, 5.175, 10.668], [8.575, 1.566, 12.256], [4.768, 7.62, 0.721], [6.961, 2.662, 10.612], [1.442, 12.843, 10.281], [12.887, 0.949, 7.861], [10.763, 13.276, 5.247], [9.083, 5.765, 9.537], [8.125, 10.866, 8.029], [8.456, 3.83, 2.684], [11.695, 5.083, 12.097], [3.444, 2.329, 10.515], [3.776, 6.194, 5.523], [3.904, 10.944, 12.377], [0.878, 7.517, 13.065], [12.258, 12.759, 13.732], [6.614, 7.879, 6.56], [11.537, 5.819, 3.054], [13.625, 6.855, 6.036], [10.504, 1.207, 1.578], [6.746, 10.584, 0.802], [10.578, 8.366, 7.508], [6.591, 1.148, 8.685], [10.662, 9.517, 5.315], [8.698, 3.707, 0.134]], "S": [[10.831, 4.443, 0.312], [2.063, 0.247, 0.026], [2.197, 11.634, 5.806], [8.234, 12.947, 11.528], [13.41, 1.775, 2.57], [8.643, 9.984, 4.527], [9.01, 6.718, 7.464], [7.245, 12.933, 3.471], [10.809, 0.88, 7.203], [5.185, 2.128, 11.939], [6.606, 9.128, 8.609], [1.437, 6.838, 3.052]], "Sb": [[1.241, 8.438, 10.601], [7.564, 9.651, 12.184], [1.167, 1.422, 11.72], [4.554, 12.188, 0.854], [2.256, 10.594, 1.913], [6.732, 8.402, 2.343], [8.678, 7.729, 0.295], [5.74, 1.374, 5.071]], "Se": [[10.988, 1.306, 11.781], [13.491, 2.855, 9.199], [3.896, 2.561, 6.526], [7.722, 1.797, 6.709], [11.749, 8.377, 3.464], [12.289, 4.899, 5.399], [12.763, 8.69, 0.162], [9.852, 2.21, 3.748], [0.707, 1.4, 6.093], [11.253, 11.247, 12.121], [12.077, 11.271, 5.968], [7.976, 0.734, 0.767], [2.656, 3.713, 1.75], [2.92, 4.64, 10.189], [10.754, 12.366, 2.145], [9.133, 5.922, 3.59], [5.708, 12.201, 6.356], [3.062, 0.355, 3.431], [12.688, 7.512, 8.154], [5.562, 5.65, 7.311], [1.738, 5.448, 6.829], [6.142, 3.803, 3.582], [13.196, 12.613, 8.969], [9.989, 9.835, 9.284], [5.11, 5.294, 0.009], [3.943, 8.689, 6.223], [9.879, 3.642, 8.788], [10.561, 6.932, 11.084], [0.228, 5.206, 12.734], [4.874, 12.44, 10.581]]}}, "structure_relaxed_by_dft": {"cubic_cell_side_angstrom": 13.656, "positions_angstrom": {"Ge": [[1.806, 1.571, 1.879], [4.031, 1.264, 8.477], [7.163, 12.623, 9.536], [0.891, 3.746, 4.87], [1.521, 10.849, 11.672], [0.578, 8.554, 4.255], [0.213, 10.758, 0.134], [5.053, 3.055, 1.43], [3.081, 12.597, 8.359], [5.018, 8.708, 12.143], [7.444, 5.566, 12.976], [8.314, 12.09, 1.748], [4.083, 10.88, 4.783], [10.323, 12.725, 10.321], [2.403, 7.778, 1.273], [13.008, 0.277, 4.244], [3.873, 8.167, 10.063], [1.247, 12.218, 3.82], [4.797, 5.969, 9.499], [8.177, 12.003, 5.517], [11.407, 3.193, 10.353], [4.4, 9.899, 8.314], [6.923, 5.231, 10.577], [8.415, 1.604, 12.243], [4.754, 7.505, 0.666], [6.874, 2.719, 10.599], [1.384, 12.887, 10.246], [12.751, 0.932, 7.824], [10.668, 13.149, 5.241], [9.039, 5.764, 9.426], [8.118, 10.8, 7.987], [8.43, 3.855, 2.71], [11.666, 5.052, 11.971], [3.335, 2.454, 10.555], [3.828, 6.058, 5.253], [3.913, 10.906, 12.291], [0.892, 7.439, 12.953], [12.203, 12.677, 13.614], [6.516, 7.843, 6.384], [11.612, 5.77, 2.965], [13.615, 6.767, 5.991], [10.264, 1.214, 1.553], [6.738, 10.454, 0.787], [10.583, 8.24, 7.423], [6.487, 1.207, 8.688], [10.662, 9.409, 5.275], [8.73, 3.652, 0.196]], "S": [[10.836, 4.515, 0.307], [2.121, 0.35, 0.042], [2.005, 11.447, 5.774], [8.005, 12.957, 11.583], [13.294, 1.794, 2.515], [8.646, 9.909, 4.492], [8.983, 6.649, 7.339], [7.147, 12.744, 3.537], [10.676, 0.886, 7.148], [5.097, 2.072, 11.932], [6.628, 9.016, 8.516], [1.525, 6.75, 3.072]], "Sb": [[1.256, 8.442, 10.52], [7.558, 9.523, 12.077], [1.059, 1.506, 11.739], [4.616, 12.132, 0.839], [2.324, 10.46, 1.854], [6.627, 8.276, 2.363], [8.664, 7.693, 0.393], [5.634, 1.283, 5.088]], "Se": [[10.863, 1.296, 11.752], [13.437, 2.833, 9.13], [3.859, 2.603, 6.518], [7.614, 1.785, 6.686], [11.771, 8.331, 3.428], [12.272, 4.826, 5.323], [12.692, 8.616, 0.166], [9.759, 2.182, 3.776], [0.699, 1.316, 6.105], [11.125, 11.171, 12.036], [12.011, 11.195, 5.996], [7.79, 0.646, 0.86], [2.698, 3.749, 1.888], [2.879, 4.783, 10.261], [10.704, 12.312, 2.137], [9.197, 5.942, 3.525], [5.526, 12.295, 6.406], [2.956, 0.293, 3.5], [12.657, 7.337, 8.114], [5.581, 5.6, 7.21], [1.827, 5.373, 6.716], [6.156, 3.938, 3.558], [12.95, 12.576, 9.072], [10.023, 9.77, 9.162], [5.117, 5.203, 13.597], [3.902, 8.521, 6.007], [9.769, 3.595, 8.735], [10.523, 6.916, 10.987], [0.292, 5.098, 12.642], [4.846, 11.894, 10.16]]}}, "run_times": ["melt and quench on a learned NEP in LAMMPS, and an anneal on PET-MAD-S 1.6, 6 runs (97 to 103 atoms): 717 to 793 s each on 4 vCPUs (Intel Xeon).", "r²SCAN+rVV10 relaxation in VASP, 6 runs (97 to 103 atoms): 417 to 1,137 s each on 16 vCPUs (AMD EPYC, Intel Xeon).", "r²SCAN response to a field in VASP, 4 runs (97 to 103 atoms): 1,832 to 4,209 s each on 16 vCPUs (AMD EPYC).", "r²SCAN+rVV10 force constants in VASP, 4 runs (97 to 103 atoms): 702 to 1,329 s each on 16 vCPUs (AMD EPYC).", "r²SCAN+rVV10 elastic constants in VASP, 6 runs (97 to 103 atoms): 828 to 1,636 s each on 16 vCPUs (AMD EPYC, Intel Xeon).", "HSE06 levels in VASP, 4 runs (97 to 103 atoms): 142 to 299 s each on 16 vCPUs (AMD EPYC).", "r²SCAN optical spectrum in VASP, 4 runs (97 to 103 atoms): 614 to 809 s each on 16 vCPUs (AMD EPYC)."]}